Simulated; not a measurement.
{"formula": "Y(OH)3", "space_group": "P6_3/m", "property": "electric field gradients and quadrupole couplings", "method": {"name": "r²SCAN", "program": "dft", "known_error": "In our tests on 74 crystals, 83 quadrupole couplings of various elements lay typically 10% from the measured ones, and within 25% four times in five, though small ones can be far off."}, "notes": ["The gradients are for atoms at rest. Vzz is the tensor's principal value of largest size. A coupling is the size of eQVzz/h, for the isotope's tabulated quadrupole moment Q (Stone, IAEA, INDC(NDS)-0833, 2021).", "Our tests had no ²H. Where water or a CH₃, NH₃ or NH₄ group turns, a measured coupling is an average, and can be far smaller.", "The remaining notes are on the crystal's structure and ground state.", "The gap in r²SCAN is typically 20 to 30% too narrow, by our tests."], "caution": "The crystal's structure or ground state is in some doubt; see the notes after the results.", "structure": {"cell": {"a": 6.28, "c": 3.532}, "sites": [["Y", "2c", "1/3", "2/3", 0.25], ["O", "6h", 0.396, 0.0846, 0.25], ["H", "6h", 0.2767, 0.1381, 0.25]], "relaxed_in": "r²SCAN", "starting_structure": "a measured one from the Crystallography Open Database"}, "values": {"sites": {"Y": {"Vzz_1e21_V_per_m2": -4.42, "asymmetry": 0.0}, "O": {"Vzz_1e21_V_per_m2": 12.7, "asymmetry": 0.05, "Vzz_axis": "at right angles to c (towards a neighbouring H)", "isotope": "17O", "quadrupole_coupling_size_MHz": 7.87, "highest_NQR_line_MHz": 2.36}, "H": {"Vzz_1e21_V_per_m2": 4.52, "asymmetry": 0.01, "isotope": "2H", "quadrupole_coupling_size_MHz": 0.312, "highest_NQR_line_MHz": 0.235}}}, "ground_state": {"method": "r²SCAN", "program": "dft", "energy_above_hull_meV_per_atom": 0, "magnetic_order": "none"}, "notes_on_the_results": {"notes": ["Among the atoms of O, Vzz lies along 3 different directions.", "By Löwdin's projections, O's p orbital along the axis of Vzz holds 1.47 electrons, and the two across it 1.79 each on average. These counts move charge from anions to cations, so they compare only between sites with like neighbours, and to about 0.03 electron. In our tests such counts followed large changes of a gradient, but not always those of about 10%.", "The remaining notes are on the crystal's structure and ground state.", "Learned potentials relaxed some other structures of this formula and put them higher, and DFT didn't calculate them, so one may still be lower."]}, "run_times": {"this_property": ["r²SCAN single point with electric field gradients (14 atoms, 396 k-points): 6 s on 4 vCPUs (AMD EPYC).", "r²SCAN single point (14 atoms, 396 k-points): 8 s on 4 vCPUs (AMD EPYC).", "Together these used 56 vCPU-seconds."]}}